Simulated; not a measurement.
{"material": "amorphous Ge₂₁S₆₅Te₁₄", "nominal_atomic_percent": {"Ge": 21.0, "S": 65.0, "Te": 14.0}, "how_its_cells_were_made": "A learned potential (a NEP) cooled 6 melts of about 100 atoms (starting temperature 1200 K) at 0.7 K/ps, under 0.3 GPa, and another, PET-MAD, annealed them. VASP, in r²SCAN+rVV10 without spin, then relaxed each glass's atoms and volume at 0 K. The melts were cooled under a load, which was chosen to bring six trial glasses near their measured densities. So fast a quench leaves more disorder than a real glass has, and the composition may really crystallise or unmix.", "cell": "Number 3 of 6. One cell's values scatter about the glass's.", "atoms_in_the_cell": {"Ge": 21, "S": 65, "Te": 14}, "structure": {"method": "A learned potential's quench, last relaxed in r²SCAN+rVV10 by our DFT code.", "cubic_cell_side_angstrom": 14.101, "positions_angstrom": {"Ge": [[3.78, 12.93, 9.95], [3.29, 10.45, 7.43], [14.01, 2.75, 3.91], [6.88, 0.38, 1.78], [0.62, 10.18, 5.04], [13.05, 1.68, 13.32], [13.93, 9.15, 13.14], [8.57, 7.31, 9.92], [3.31, 7.93, 5.13], [8.52, 1.8, 11.41], [13.59, 2.45, 7.2], [6.04, 8.99, 8.87], [5.26, 12.37, 0.61], [10.08, 0.36, 0.26], [1.64, 3.85, 13.5], [3.31, 11.23, 12.33], [7.93, 3.18, 3.67], [5.83, 1.85, 9.48], [11.23, 7.88, 11.93], [9.02, 10.42, 7.96], [11.24, 11.09, 13.62]], "S": [[1.07, 10.27, 7.25], [14.08, 4.76, 12.31], [9.98, 12.26, 8.81], [10.27, 9.88, 11.99], [6.87, 8.42, 10.84], [12.38, 3.82, 13.02], [6.81, 3.18, 11.02], [13.96, 9.19, 10.89], [7.68, 13.87, 10.99], [13.19, 3.77, 2.09], [8.7, 1.72, 5.2], [7.29, 0.2, 9.01], [1.83, 8.74, 0.03], [9.21, 6.87, 0.8], [10.28, 2.14, 10.08], [12.85, 7.54, 10.4], [9.82, 3.85, 2.63], [1.15, 1.68, 13.72], [1.89, 12.14, 10.86], [1.84, 4.84, 9.27], [2.15, 4.82, 1.37], [3.53, 3.91, 12.31], [4.41, 6.95, 3.47], [1.09, 4.35, 4.97], [6.8, 7.5, 7.32], [3.83, 9.17, 9.18], [13.48, 11.29, 13.61], [9.45, 2.61, 8.26], [10.0, 8.56, 8.75], [0.07, 0.56, 8.28], [5.6, 12.91, 2.76], [12.12, 0.79, 1.05], [1.28, 1.15, 3.18], [9.28, 10.21, 2.27], [9.2, 2.22, 13.51], [10.35, 5.33, 3.95], [3.88, 12.6, 7.72], [1.66, 11.74, 3.82], [9.32, 10.15, 5.76], [3.08, 12.15, 0.24], [5.2, 11.79, 11.28], [3.87, 1.04, 10.27], [1.34, 8.29, 4.12], [12.8, 0.33, 11.59], [7.49, 5.94, 8.49], [4.41, 9.83, 5.62], [11.16, 10.75, 1.74], [12.43, 2.05, 5.33], [3.09, 8.98, 12.53], [0.29, 5.43, 2.02], [9.02, 13.95, 2.14], [12.37, 7.69, 13.84], [7.58, 5.68, 0.9], [3.24, 6.52, 6.82], [9.71, 6.27, 11.54], [6.89, 10.96, 8.32], [7.11, 4.89, 4.85], [10.1, 12.87, 12.83], [12.71, 3.98, 8.58], [1.56, 3.05, 6.51], [6.15, 0.11, 13.8], [6.32, 2.45, 2.33], [12.49, 10.01, 5.13], [6.52, 10.66, 14.08], [5.48, 3.3, 7.84]], "Te": [[12.07, 7.81, 4.07], [4.75, 4.68, 4.4], [4.7, 1.84, 6.09], [3.04, 5.93, 11.11], [6.92, 0.18, 5.71], [9.66, 12.42, 5.03], [1.17, 6.78, 8.1], [9.41, 7.73, 3.15], [5.76, 9.08, 1.7], [5.68, 6.96, 0.02], [11.44, 12.98, 7.03], [1.74, 13.82, 5.07], [0.63, 1.34, 10.47], [10.6, 4.69, 7.7]]}}, "density": {"method": "The volume that VASP's r²SCAN+rVV10 gave after the learned potential's quench.", "known_error": "It was about 4% under the measured density in 32 chalcogenide glasses and films.", "g_per_cm3": 3.2}, "thermal_conductivity": {"method": "Calculated by the harmonic theory of Allen and Feldman, in r²SCAN+rVV10 without spin, by our plane-wave PAW DFT code. That relaxed the cell's atoms again at its volume, to 0.003 eV/Å, and found its force constants by perturbation theory, at 300 eV and Γ. They were interpolated to 4×4×4 wavevectors, with the long-ranged forces of the Born charges. A mode's diffusivity sums its couplings to the others by the heat flux, and we gave that sum's delta function a Gaussian's standard deviation of 0.54 meV, which is four spacings of the lower half of the modes. The modes have Bose–Einstein statistics, and the structure is frozen at every temperature. Anharmonicity, the long free paths of sound waves, any electrons' heat and a film's interfaces are left out.", "known_error": "It usually reads low, and it failed its check on changes. For about 35 chalcogenide glasses and films at room temperature, it gave a median of about 0.75 of the measured value, and 0.6 to 1.15 for eight in ten. Most bulk selenides read about 0.7, as did Ge₂Sb₂Te₅, the best-measured film, while one laboratory's films and two Te-rich glasses mostly read high. It followed the changes among bulk Ge–Ga–Se glasses, but among like tellurides it did worse than assuming none. Other temperatures are unchecked, and many such glasses soften or crystallise below 600 K.", "at_300_k_w_per_m_k": 0.17, "along_x_y_and_z_at_300_k_w_per_m_k": [0.178, 0.17, 0.162], "by_temperature_w_per_m_k": {"100 K": 0.142, "150 K": 0.156, "200 K": 0.163, "250 K": 0.167, "300 K": 0.17, "400 K": 0.173, "500 K": 0.174, "600 K": 0.175}}, "dielectric_response": {"method": "Perturbation theory in r²SCAN+rVV10 by our DFT code, on one shifted k-point, with the ions' part from the harmonic modes at Γ. One soft mode can dominate that part in a cell.", "known_error": "These weren't checked against measurements, and defect levels in a quenched cell's gap can inflate them. In 99 chalcogenide cells the electronic constant was a median 6% above that of a method in VASP, and the static one 9%.", "electronic_dielectric_constant": 5.89, "static_dielectric_constant": 8.72, "mean_born_charges_e": {"Ge": 2.65, "S": -1.04, "Te": 0.85}}, "run_times": ["r²SCAN+rVV10 relaxation, perturbation theory with a field and Allen–Feldman sums in our DFT code (100 atoms): 579 s on 16 vCPUs (AMD EPYC)."]}